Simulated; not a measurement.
{"formula": "NaBrO4·H2O", "space_group": "C2/c", "property": "relaxed structure and formation energy", "method": {"name": "r²SCAN", "program": "dft", "known_error": "On oxides and halides in our tests, it missed measured formation enthalpies by 0.07 eV per atom and volumes by 1% on average. Its competing phases and elements may have used any of our builds. Put on one zero, their energies agreed within 0.13 meV per atom in nine of ten, but about one magnetic run in fifty ended in another state."}, "notes": ["The hull is built from a list of measured and predicted phases of these elements, in the same method. Most of those were relaxed by a learned potential and then loosely by DFT, which in a few left the potential's cell as it was.", "The formation energy leaves out zero-point energy, which matters with so much hydrogen.", "A label such as Na1 counts that element's sites, in the structure's order.", "The formation energy is relative to bcc Na, H₂ molecules, solid Br₂ and O₂ molecules.", "The gap in r²SCAN is typically 20 to 30% too narrow, by our tests."], "structure": {"cell": {"a": 15.772, "b": 5.717, "c": 11.109, "beta": 111.29}, "sites": [["Na", "4c", 0.25, 0.25, 0], ["Na", "4e", 0, 0.573, 0.25], ["H", "8f", 0.1033, 0.5069, 0.5227], ["H", "8f", 0.1379, 0.339, 0.4414], ["Br", "8f", 0.1299, 0.0597, 0.2063], ["O", "8f", 0.0646, 0.1613, 0.6438], ["O", "8f", 0.0742, 0.3015, 0.1564], ["O", "8f", 0.1226, 0.5012, 0.4493], ["O", "8f", 0.1613, 0.0491, 0.363], ["O", "8f", 0.2182, 0.0514, 0.1651]], "relaxed_in": "r²SCAN", "before_relaxation": {"source": "a measured one from the Crystallography Open Database", "space_group": "C2/c", "cell": {"a": 15.757, "b": 5.737, "c": 11.339, "beta": 111.19}, "sites": [["Na", "4c", 0.25, 0.25, 0], ["Na", "4e", 0, 0.5495, 0.25], ["H", "8f", 0.108, 0.492, 0.501], ["H", "8f", 0.138, 0.378, 0.458], ["Br", "8f", 0.1274, 0.0382, 0.1988], ["O", "8f", 0.0618, 0.1806, 0.6443], ["O", "8f", 0.0734, 0.2779, 0.1538], ["O", "8f", 0.1246, 0.4888, 0.4487], ["O", "8f", 0.165, 0.0303, 0.3508], ["O", "8f", 0.2103, 0.0248, 0.1497]]}}, "values": {"formation_energy_eV_per_atom": -0.577, "energy_above_hull_meV_per_atom": 186, "cohesive_energy_eV_per_atom": 2.94, "band_gap_eV": 4.25, "gap_is_direct": false, "least_direct_gap_eV": 4.26, "density_g_per_cm3": 2.63, "volume_Å3_per_atom": 12.96, "magnetic_order": "none", "dimensions_of_bonding": 3, "is_polar": false, "nearest_neighbours_Å": {"H–O": 0.97, "Br–O": 1.62, "Na–O": 2.36}, "neighbours": {"Na1 and Na2": "6 O at 2.36 to 2.40 Å [NaO₆ octahedron, angles 80 to 103°]", "H1": "1 O at 0.97 Å, facing 1 O at 2.03 Å (O–H···O 149°)", "H2": "1 O at 0.97 Å, facing 1 O at 1.97 Å (O–H···O 160°)", "Br": "4 O (3 at 1.62 and 1 at 1.63 Å) [BrO₄ tetrahedron]", "O1, O2, O4 and O5": "1 Br at 1.62 to 1.63 Å and 1 Na at 2.36 to 2.40 Å", "O3": "2 H at 0.97 Å (106° apart) and 2 Na at 2.36 and 2.39 Å (Na–O–Na 117°)"}, "lowest_mixture_of_other_formulas": [{"formula": "O2", "space_group": "C2/m", "share_of_atoms": 0.444, "formation_energy_eV_per_atom": -0.028, "structure_is_from": "the Materials Project"}, {"formula": "H2O", "space_group": "Cmc2_1", "share_of_atoms": 0.333, "formation_energy_eV_per_atom": -1.045, "structure_is_from": "the Materials Project"}, {"formula": "NaBr", "space_group": "Fm-3m", "share_of_atoms": 0.222, "formation_energy_eV_per_atom": -1.807, "structure_is_from": "the Materials Project"}], "energy_above_that_mixture_meV_per_atom": 186}, "measured": ["Measured at an unlisted temperature: a = 15.757 Å, b = 5.737 Å, c = 11.339 Å and β = 111.19° (Blackburn et al., Acta Crystallographica C, 1992; COD 2000993). The relaxed volume is 2.3% smaller. In the measured cell, the relaxed fractional coordinates put every atom but H within 0.24 Å of its measured place, and every H within 0.30 Å. A measured place of H is often rough, above all where it was found with X-rays, which hardly see H and put it too near the atom that it is bonded to."], "notes_on_the_results": {"notes": ["DFT reaches this structure both by itself and after a learned potential has taken the relaxation's first steps. No distortion of lower symmetry was looked for, except any that an order of spins or orbitals brings, so the crystal may be unstable against one.", "Through its 6 O, each Na shares corners with 2 Na (Na–O–Na 117°) and 4 Br. Through its 4 O, Br shares corners with 4 Na.", "Another structure of this formula, one from the Materials Project in space group C2/c too but with its atoms arranged differently, lies 120 meV per atom above the crystal.", "No moments survive from a start with parallel spins.", "The band gap is indirect, from the zone-boundary point k = (1, 0, 0) to Γ. The least direct gap lies at Γ. Here k is in the reciprocal axes of the conventional cell."]}, "run_times": {"relaxation_and_ground_state": ["The learned potential PET-MAD, first guess at the structure, which DFT may not use (36 atoms): 26 s on 4 vCPUs (AMD EPYC).", "r²SCAN single point, 3 runs (36 atoms): from 9 s (24 k-points, spin-polarised) to 11 s (100 k-points) on 16 vCPUs (AMD EPYC), summing to 30 s.", "r²SCAN relaxation, 2 runs (36 atoms): 13 s (24 k-points, 8 steps) and 13 s (16 k-points, 10 steps) on 16 vCPUs (AMD EPYC).", "r²SCAN single point with band energies, 2 runs (36 atoms, 24 k-points): 8 s (bands at 11 k-points) and 14 s (bands at 64 k-points) on 16 vCPUs (AMD EPYC).", "Together these used 23 vCPU-minutes."]}}